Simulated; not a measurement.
{"material": "amorphous SiO₂/largely crystalline HfO₂ with an oxide layer of 50% Mo and 50% Pr", "family": "dipole layers between amorphous silica and largely crystalline hafnia", "design": {"dopant": "Pr", "codopant": "Mo", "share": 50}, "added_cations_1e14_per_cm2": {"Mo": 3.63, "Pr": 3.63}, "method": "Learned potentials made this structure. NEP89 quenched the two films, and PET-MAD relaxed them, and then, with every mass set to 25 u, melted the middle of the stack at 5000 K, held it at 3200 K for 4.5 ps, cooled it to 1400 K in 9 ps and then to 100 K, and relaxed it. r²SCAN in our DFT code at 500 eV (PAW, Γ point, dipole correction) then relaxed it for up to 12 steps, towards 0.12 eV/Å. Atoms tagged 0 stayed where the potentials put them, and those tagged 2 moved as one body. The undoped stacks' and crystalline oxides' values were calculated beforehand in our DFT code, with the same PAW files. A threshold shift is the vacuum step of a blank, which is the same stack with a layer of HfO₂, less this stack's. The learned potential is poor for open 4f shells, so it melted La in place of Pr, and only the DFT relaxation tells the two apart. There Pr is trivalent, with its 4f electrons held in the core, so their levels are left out of the gap.", "check_against_measurements": "This method missed its check: for six elements, differences between mean shifts were 0.32 V off, where 0.25 was allowed and predicting no change gives 0.44. That supports a large change's direction, and not its size. The other quantities are unchecked. No measured shift was compared for Mo. No measured shift was compared for Pr.", "limits": "There is no silicon channel, gate metal or fixed charge, and the layer was put at the interface by hand. The potentials have no explicit long-range electrostatics. PET-MAD's energies favour large dipoles more than r²SCAN's do, so it probably exaggerates differences between layers. The slab's free faces can set its gap. The melt's height is fixed by an assumed volume for each oxide, which the added thickness mostly repeats.", "note": "This is one small glass. Its step scatters from glass to glass by 0.6 to 1.2 V, depending on the layer, so only the mean of many is a prediction. A state's shares are as our DFT code divides it among the atoms, and another division would give other shares.", "caution": "Some of these results are doubtful; see the notes after them.", "zero_of_the_shifts": "The blank only adds HfO₂ to HfO₂, which should shift nothing, yet its vacuum step lies 0.26 ± 0.05 V from that of the stack with no layer, for an unknown cause. So the zero of these shifts is unsure by about that much, and those from the blank were mostly more negative than the measured ones.", "threshold_shift_of_all_cells_V": {"mean": -0.447, "standard_error": 0.077, "cells": 127, "mean_from_the_stack_with_no_layer": -0.185}, "r2SCAN": {"vacuum_step_hafnia_less_silica_eV": -1.013, "slab_gap_eV": 2.434, "highest_filled_state_shares": {"Si": 0.0, "O": 0.96, "Hf": 0.04, "Mo": 0.0, "Pr": 0.0}, "lowest_empty_state_shares": {"Si": 0.0, "O": 0.38, "Hf": 0.05, "Mo": 0.57, "Pr": 0.01}, "threshold_shift_V": -0.766, "largest_force_left_eV_per_angstrom": 0.059, "dopants": {"Mo": {"effective_coordination_number": 4.16, "oxygen_bond_angstrom": 1.809, "share_of_its_oxygens_on_Si": 0.06, "share_of_its_oxygens_on_Hf": 0.59}, "Pr": {"effective_coordination_number": 5.96, "oxygen_bond_angstrom": 2.448, "share_of_its_oxygens_on_Si": 0.21, "share_of_its_oxygens_on_Hf": 0.54}}, "Si_O_Si_bridges": 47, "oxygens_on_one_Si": 3, "O_O_bonds": 0}, "structure_from_the_learned_potentials": {"cell_angstrom": [10.5, 10.5, 30.0], "elements": "Si O O Si O O O O O O O O O O Si O O O O Si O Si O Si O O O Si O O Si O Si Si O O O O O Si O O Si Si Si Si Si O O O O O O Si Si O O O Si Si Si Si O O O O O O Si Si O O O O O Hf O O Hf Hf O O O Hf Hf O Hf O Hf O O Hf O O O O O O O O O O Hf Hf O Hf O Hf Hf Hf O O Hf O O O O O O O O Hf O O O O O O Hf O O Hf O Hf Hf O Hf O Hf Hf Hf O O O Mo O O Pr O O O O Mo Mo O O O Pr O O O O Pr O Mo O O O O Pr", "tags": "01100000110010110111111101010010011001101110101111100110110000110000011012222112121222122211122222122121112111112111221112112121122211112221212211111111111111111111111111", "positions_angstrom": [[5.218, 5.362, 7.891], [1.372, 6.184, 11.437], [8.074, 3.886, 9.231], [4.324, 3.213, 6.002], [1.137, 1.319, 5.818], [6.629, 0.207, 6.02], [0.399, 10.289, 7.972], [4.559, 6.758, 7.332], [2.563, 4.465, 9.758], [1.886, 1.609, 13.358], [2.836, 3.386, 5.36], [2.194, 7.564, 6.548], [0.9, 8.109, 9.733], [7.838, 1.337, 8.137], [1.587, 3.238, 9.274], [9.593, 6.101, 9.983], [4.456, 1.588, 6.131], [9.169, 9.355, 9.766], [6.366, 6.649, 11.388], [9.122, 1.649, 11.946], [5.416, 5.266, 9.474], [4.536, 9.693, 9.306], [3.906, 10.386, 10.63], [6.208, 2.359, 11.793], [0.028, 6.51, 5.399], [9.614, 0.069, 12.198], [10.154, 7.907, 7.553], [0.219, 7.023, 10.744], [5.563, 3.87, 5.126], [4.366, 4.037, 7.424], [1.414, 2.518, 12.131], [4.326, 9.26, 6.179], [7.028, 4.199, 5.828], [9.411, 4.8, 8.994], [10.04, 7.983, 11.888], [3.38, 8.829, 8.544], [7.637, 2.713, 6.036], [5.719, 8.688, 9.83], [5.098, 1.331, 12.435], [1.472, 2.885, 6.096], [3.95, 5.755, 11.592], [7.618, 8.913, 11.746], [6.235, 8.251, 11.298], [0.607, 7.782, 6.23], [2.528, 5.085, 11.27], [0.201, 0.11, 6.351], [9.123, 9.238, 11.391], [5.844, 3.96, 11.84], [10.293, 2.687, 12.292], [7.651, 2.07, 12.529], [5.279, 9.01, 12.394], [1.792, 2.91, 7.688], [9.182, 0.542, 6.039], [5.437, 5.357, 11.085], [7.815, 2.277, 9.424], [9.522, 5.233, 7.449], [6.401, 2.061, 10.203], [1.704, 2.142, 10.511], [10.381, 8.952, 8.785], [7.81, 1.194, 6.536], [5.103, 0.162, 6.572], [3.623, 8.076, 7.118], [0.088, 3.795, 9.383], [8.978, 1.659, 10.341], [5.194, 0.178, 8.18], [0.514, 9.245, 5.515], [6.644, 5.122, 7.123], [0.252, 3.848, 5.623], [9.777, 5.136, 5.862], [4.299, 10.369, 12.222], [2.195, 3.932, 12.342], [8.309, 4.967, 5.14], [1.141, 6.833, 19.971], [5.387, 8.586, 23.049], [5.388, 5.866, 22.865], [1.891, 7.121, 24.447], [1.89, 5.867, 22.865], [1.607, 4.468, 19.254], [8.886, 10.433, 20.648], [5.385, 1.866, 24.438], [9.872, 1.576, 19.909], [3.636, 0.572, 24.803], [3.531, 9.824, 21.061], [7.136, 9.703, 23.335], [0.138, 4.458, 23.353], [1.885, 3.341, 23.056], [3.477, 0.616, 19.323], [7.134, 3.013, 24.872], [8.884, 1.866, 24.441], [8.887, 3.344, 23.06], [5.643, 1.252, 19.445], [3.148, 5.805, 19.789], [7.204, 9.506, 21.201], [7.136, 8.267, 24.869], [1.881, 0.617, 22.852], [8.891, 5.872, 22.871], [8.884, 0.619, 22.852], [1.889, 8.588, 23.049], [0.105, 9.547, 21.263], [0.135, 3.012, 24.874], [5.386, 0.615, 22.851], [1.563, 0.656, 16.359], [3.637, 4.456, 23.345], [8.836, 3.136, 20.667], [9.553, 1.691, 17.096], [6.98, 5.324, 19.217], [3.639, 8.269, 24.868], [1.836, 8.656, 20.669], [5.695, 0.7, 17.374], [8.48, 3.421, 16.925], [7.222, 1.832, 16.29], [3.4, 4.391, 21.168], [5.388, 7.119, 24.448], [4.619, 6.736, 15.943], [5.371, 4.175, 15.198], [10.126, 7.081, 17.793], [7.134, 0.571, 24.808], [3.64, 5.824, 24.82], [7.608, 1.609, 21.11], [6.314, 6.456, 13.956], [7.375, 7.236, 16.121], [3.638, 9.704, 23.331], [3.665, 1.934, 20.911], [4.689, 9.682, 18.373], [7.138, 5.824, 24.825], [0.138, 3.784, 21.332], [8.888, 8.59, 23.057], [1.836, 9.719, 18.99], [5.703, 2.17, 21.164], [5.388, 3.34, 23.054], [0.145, 5.825, 24.828], [1.884, 1.866, 24.44], [3.455, 7.385, 20.852], [1.905, 3.04, 20.724], [8.381, 8.262, 17.503], [4.845, 0.326, 15.61], [0.139, 9.706, 23.333], [0.132, 0.571, 24.808], [8.89, 7.122, 24.453], [0.413, 0.594, 18.107], [7.137, 4.458, 23.35], [9.179, 5.38, 19.816], [3.635, 3.013, 24.869], [0.142, 8.268, 24.867], [8.505, 0.489, 15.591], [8.136, 4.462, 15.117], [7.478, 10.22, 14.401], [5.695, 8.718, 14.963], [1.991, 7.641, 15.221], [7.146, 9.782, 17.004], [10.182, 4.472, 17.497], [9.632, 1.24, 14.52], [2.875, 6.368, 16.06], [6.601, 5.407, 15.326], [6.93, 4.916, 17.289], [1.764, 1.766, 19.136], [5.099, 5.876, 19.335], [5.483, 8.386, 20.205], [9.343, 9.747, 18.795], [9.622, 9.59, 16.124], [6.89, 4.09, 21.068], [7.432, 7.297, 19.02], [3.34, 2.191, 15.464], [2.534, 4.75, 15.506], [0.096, 5.698, 18.794], [3.991, 1.825, 17.605], [7.963, 3.392, 18.861], [2.522, 6.42, 17.817], [3.259, 9.987, 13.36], [1.17, 10.039, 14.415]]}, "structure_after_r2SCAN": {"cell_angstrom": [10.5, 10.5, 30.0], "elements": "Si O O Si O O O O O O O O O O Si O O O O Si O Si O Si O O O Si O O Si O Si Si O O O O O Si O O Si Si Si Si Si O O O O O O Si Si O O O Si Si Si Si O O O O O O Si Si O O O O O Hf O O Hf Hf O O O Hf Hf O Hf O Hf O O Hf O O O O O O O O O O Hf Hf O Hf O Hf Hf Hf O O Hf O O O O O O O O Hf O O O O O O Hf O O Hf O Hf Hf O Hf O Hf Hf Hf O O O Mo O O Pr O O O O Mo Mo O O O Pr O O O O Pr O Mo O O O O Pr", "tags": "01100000110010110111111101010010011001101110101111100110110000110000011012222112121222122211122222122121112111112111221112112121122211112221212211111111111111111111111111", "positions_angstrom": [[5.218, 5.362, 7.891], [1.293, 6.187, 11.468], [8.073, 3.852, 9.235], [4.324, 3.213, 6.002], [1.137, 1.319, 5.818], [6.629, 0.207, 6.02], [0.399, 10.289, 7.972], [4.559, 6.758, 7.332], [2.524, 4.542, 9.728], [1.754, 1.659, 13.24], [2.836, 3.386, 5.36], [2.194, 7.564, 6.548], [0.88, 8.104, 9.746], [7.838, 1.337, 8.137], [1.581, 3.288, 9.246], [9.549, 6.105, 9.97], [4.456, 1.588, 6.131], [9.161, 9.37, 9.748], [6.336, 6.734, 11.349], [9.043, 1.725, 12.143], [5.402, 5.305, 9.464], [4.509, 9.72, 9.296], [3.81, 10.431, 10.57], [6.09, 2.453, 11.729], [0.028, 6.51, 5.399], [9.638, 0.082, 12.23], [10.154, 7.907, 7.553], [0.157, 7.031, 10.748], [5.563, 3.87, 5.126], [4.366, 4.037, 7.424], [1.338, 2.598, 12.018], [4.326, 9.26, 6.179], [7.028, 4.199, 5.828], [9.384, 4.79, 8.993], [9.97, 8.004, 11.871], [3.38, 8.829, 8.544], [7.637, 2.713, 6.036], [5.7, 8.755, 9.841], [4.944, 1.443, 12.349], [1.472, 2.885, 6.096], [3.888, 5.885, 11.541], [7.588, 9.013, 11.741], [6.204, 8.341, 11.316], [0.607, 7.782, 6.23], [2.494, 5.149, 11.245], [0.201, 0.11, 6.351], [9.101, 9.294, 11.374], [5.721, 4.051, 11.81], [10.24, 2.842, 12.136], [7.504, 2.233, 12.504], [5.236, 9.162, 12.358], [1.792, 2.91, 7.688], [9.182, 0.542, 6.039], [5.382, 5.457, 11.065], [7.79, 2.242, 9.467], [9.522, 5.233, 7.449], [6.311, 2.123, 10.152], [1.715, 2.177, 10.452], [10.381, 8.952, 8.785], [7.81, 1.194, 6.536], [5.103, 0.162, 6.572], [3.623, 8.076, 7.118], [0.078, 3.804, 9.363], [8.836, 1.594, 10.49], [5.194, 0.178, 8.18], [0.514, 9.245, 5.515], [6.644, 5.122, 7.123], [0.252, 3.848, 5.623], [9.777, 5.136, 5.862], [4.186, 10.465, 12.157], [2.215, 3.953, 12.296], [8.309, 4.967, 5.14], [0.859, 7.326, 19.671], [5.11, 9.135, 22.774], [5.111, 6.416, 22.589], [1.613, 7.67, 24.171], [1.612, 6.416, 22.589], [1.331, 4.916, 19.016], [8.602, 10.941, 20.38], [5.108, 2.415, 24.162], [9.554, 2.07, 19.61], [3.358, 1.122, 24.527], [3.264, 10.292, 20.821], [6.859, 10.252, 23.06], [-0.14, 5.007, 23.077], [1.607, 3.89, 22.78], [3.212, 1.089, 19.086], [6.857, 3.562, 24.597], [8.607, 2.415, 24.165], [8.61, 3.893, 22.784], [5.369, 1.835, 19.16], [2.874, 6.276, 19.501], [6.91, 10.039, 20.929], [6.859, 8.816, 24.593], [1.603, 1.166, 22.576], [8.614, 6.421, 22.595], [8.607, 1.168, 22.576], [1.612, 9.137, 22.773], [-0.162, 10.077, 20.988], [-0.142, 3.561, 24.598], [5.108, 1.164, 22.575], [1.296, 0.97, 16.12], [3.36, 5.005, 23.069], [8.564, 3.636, 20.394], [9.352, 2.12, 16.731], [6.702, 5.803, 18.926], [3.362, 8.818, 24.592], [1.559, 9.125, 20.426], [5.444, 1.181, 17.144], [8.271, 3.835, 16.654], [6.99, 2.236, 16.024], [3.141, 4.884, 20.894], [5.111, 7.668, 24.172], [4.25, 7.089, 15.71], [5.109, 4.53, 14.941], [9.842, 7.549, 17.482], [6.857, 1.12, 24.532], [3.363, 6.373, 24.544], [7.309, 2.136, 20.854], [6.012, 6.86, 13.792], [7.068, 7.664, 15.931], [3.361, 10.253, 23.056], [3.388, 2.411, 20.662], [4.5, 10.148, 18.195], [6.861, 6.373, 24.55], [-0.137, 4.253, 21.073], [8.611, 9.139, 22.782], [1.598, 10.165, 18.736], [5.416, 2.716, 20.89], [5.11, 3.889, 22.778], [-0.132, 6.374, 24.552], [1.607, 2.415, 24.164], [3.164, 7.841, 20.58], [1.634, 3.515, 20.487], [8.104, 8.708, 17.263], [4.593, 0.762, 15.407], [-0.138, 10.255, 23.058], [-0.145, 1.12, 24.533], [8.613, 7.672, 24.178], [0.158, 1.029, 17.856], [6.86, 5.007, 23.074], [8.948, 5.852, 19.507], [3.358, 3.562, 24.593], [-0.135, 8.818, 24.591], [8.207, 0.872, 15.305], [7.88, 4.853, 14.854], [7.169, 10.572, 14.176], [5.389, 9.09, 14.864], [1.602, 7.864, 14.88], [6.883, 10.241, 16.755], [9.939, 4.929, 17.188], [9.286, 1.584, 14.07], [2.533, 6.654, 15.761], [6.329, 5.762, 15.103], [6.628, 5.319, 17.018], [1.464, 2.204, 18.921], [4.815, 6.365, 19.029], [5.208, 8.816, 20.002], [9.069, 10.221, 18.532], [9.322, 9.981, 15.831], [6.618, 4.633, 20.771], [7.151, 7.774, 18.8], [3.021, 2.52, 15.198], [2.288, 5.003, 15.251], [-0.142, 6.166, 18.475], [3.678, 2.23, 17.365], [7.729, 3.872, 18.572], [2.12, 6.757, 17.5], [3.162, 10.028, 13.296], [0.935, 10.191, 14.243]]}, "notes_on_the_results": {"known_limit": "Where our DFT code holds a lanthanide's 4f shell in the core, it uses pslibrary's PAW files with an added f projector. That projector was set by agreement with VASP, so a repeat in VASP isn't wholly independent. "}, "run_times": ["melt and quench of 2 cells with the learned potential PET-MAD, 64 runs (170 atoms): 4,188 to 8,327 s each on 4 vCPUs (AMD EPYC).", "r²SCAN relaxation in our DFT code, 128 runs (170 atoms): 178 to 1,289 s each on 16 vCPUs (AMD EPYC, Intel Xeon).", "HSE06 single point in our DFT code, 4 runs (170 atoms): 519 to 1,327 s each on 16 vCPUs (AMD EPYC, Intel Xeon)."]}